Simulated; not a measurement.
{"formula": "Cs3VO3Se", "space_group": "P2_1/m", "property": "refractive index and optical absorption", "method": {"name": "r²SCAN+rVV10 by independent particles, moved to HSE06's gap, without excitons, local fields, phonons or spin–orbit coupling", "program": "dft", "known_error": "In our tests on 54 crystals with direct gaps over 1.2 eV, it missed the refractive index measured below the gap by 3% on average, while Abbe numbers were about a quarter too high, and absorption near the edge was often only half the measured."}, "notes": ["The onsets share the error of HSE06's gap. In our tests on 25 oxides of early transition metals to which it gave 2 to 4 eV, HSE06 missed the measured gap, mostly an edge of absorption, by 0.4 eV on average, and was usually too wide.", "The remaining notes are on the crystal's structure and ground state.", "In a chromate or an alkali metal's vanadate, the gap in r²SCAN+rVV10 can be too wide, as four were by 15 to 23% in our tests."], "structure": {"cell": {"a": 6.948, "b": 6.326, "c": 9.714, "beta": 100.49}, "sites": [["Cs", "2e", 0.1673, 0.25, 0.0328], ["Cs", "2e", 0.2425, 0.25, 0.5086], ["Cs", "2e", 0.7029, 0.25, 0.2377], ["V", "2e", 0.8136, 0.25, 0.7045], ["O", "2e", 0.6955, 0.25, 0.5368], ["O", "4f", 0.0464, 0.5313, 0.2614], ["Se", "2e", 0.5821, 0.25, 0.8566]], "relaxed_in": "r²SCAN+rVV10", "starting_structure": "a guess, made by putting other elements into another crystal's structure, and relaxing or resizing it with learned potentials"}, "values": {"refractive_index_at_long_wavelengths": 1.9, "electronic_permittivity": 3.62, "refractive_index_at_589_nm": 1.96, "refractive_index_at_589_nm_by_polarisation": {"along b": 1.93, "at 50° from c": 1.93, "at 40° from a": 2.04}, "birefringence_at_long_wavelengths": 0.073, "birefringence_at_589_nm": 0.11, "abbe_number": 20, "onset_of_direct_absorption_at_1_per_μm_eV": 4.08, "onset_above_band_gap_eV": 0.1, "onset_of_direct_absorption_at_10_per_μm_eV": 4.14, "direct_absorption_at_589_nm_per_μm": 0, "efficiency_of_an_ideal_solar_cell_0.5_μm_thick_by_direct_absorption_percent": 0.0}, "ground_state": {"method": "r²SCAN+rVV10", "program": "dft", "energy_above_hull_meV_per_atom": 0, "magnetic_order": "none"}, "notes_on_the_results": {"notes": ["Every transition is moved up by 0.85 eV, which makes the least direct gap 3.99 eV, as in HSE06. That is also its band gap.", "The transition across r²SCAN+rVV10's least direct gap, at Γ, is forbidden or nearly so: its Kane energy 2|p|²/m is under 0.01 eV. The first transition at that point whose mean Kane energy is 1 eV or more lies 1.89 eV higher.", "Some polarisation reaches 1 per μm at 4.07 eV, and at 4.25 eV all of them do, a spread of 0.18 eV. The first polarisation lies at 32° from a and the last at 43° from c, 90° apart.", "Up to 11 eV, the mean ε₂, smoothed by 0.1 eV, has 5 peaks, of which the lowest in energy and the most prominent are 3.2 at 4.4 eV, 4.8 at 6.3 eV, 4.4 at 7.0 eV and 3.8 at 8.8 eV."]}, "run_times": {"this_property": ["HSE06 single point with band energies (16 atoms, 12 k-points, bands at 8 k-points): 13 s on 16 vCPUs (AMD EPYC).", "r²SCAN+rVV10 single point with independent-particle optics (16 atoms, 48 k-points, 160 bands, k·p interpolation between the k-points): 2.9 min on 4 vCPUs (Intel Xeon).", "r²SCAN+rVV10 single point with independent-particle optics (16 atoms, 48 k-points, 1 k-point for the optics, 43 empty bands): 96 s on 4 vCPUs (Intel Xeon).", "Together these used 21 vCPU-minutes."]}}